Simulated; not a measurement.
{"material": "Si₀.₈₄₃₇₅Ge₀.₀₆₂₅Sn₀.₀₉₃₇₅/Si on Si(001)", "family": "junctions of silicon, germanium and tin", "design": {"substrate": "Si", "face": "001", "first": "Si0.84375Ge0.0625Sn0.09375", "second": "Si"}, "junction": "Si₀.₈₄₃₇₅Ge₀.₀₆₂₅Sn₀.₀₉₃₇₅/Si on Si(001)", "substrate": "Si", "face": "001", "method": "VASP. Each layer is strained to the substrate's lattice and relaxed in r²SCAN+rVV10. Its band edges are HSE06's, plus the shift that spin–orbit coupling gives the valence edge in r²SCAN. A superlattice of the two, relaxed in r²SCAN, lines them up. An alloy's conduction edge is the centre of its lowest unfolded valley. Its valence edge comes from the centre of its cell's three top levels, split again by the standard three-band formula, with its parents' calculated splitting under this strain and the cell's own strength of spin–orbit coupling.", "check_against_measurements": {"summary": "Against 19 measured junctions on (001), the barrier for holes missed by 0.10 eV on average, which passed narrowly. Most were measured by only one laboratory each, 17 have pure silicon as one side, and only three differ in tin, by up to 10%. The four barriers for electrons all join silicon to alloys with at most 35% germanium, so those in germanium-rich or tin alloys are unchecked, as are junctions of germanium with its tin alloys, the (110) face and the gaps.", "properties": {"barrier for holes": {"bar": "met", "least_change_taken_as_resolved": "0.2 eV"}, "barrier for electrons": {"bar": "missed, with only four measured junctions against the six needed, though those were 0.05 eV off on average", "least_change_taken_as_resolved": "0.2 eV"}}}, "limits": "The atoms are at rest and the interfaces abrupt. Each layer is taken as coherent and uniform, whether or not it could be grown so. This method's gaps are mostly too small, by up to about 0.3 eV in cubic III–V compounds, 0.5 in cubic II–VI ones and 0.9 in ZnO, so it can close a narrow gap that is really open. Against the centre of the top levels in cells of 256 atoms, in r²SCAN without spin–orbit coupling, an alloy's valence edge was mostly within 0.04 eV, but up to 0.12 too low in alloys of very unlike anions, whose highest, partly localised level lay up to 0.18 above it. The small cell also mixes the valleys, so the conduction edge can lie 0.3 eV above the cell's lowest level, and is then uncertain by about 0.1.", "definition": "A barrier is the step in energy that a carrier meets in passing from the first layer into the second, as the mean of the superlattice's two interfaces. For electrons it is the second layer's conduction edge less the first's, and for holes the first layer's valence edge less the second's.", "barriers_eV": {"HSE06": {"electrons": 0.022, "holes": 0.412}, "HSE06 with spin–orbit coupling": {"electrons": 0.022, "holes": 0.455}}, "alignment_as_calculated": "of type I, with both carriers in the first layer, though its smaller barrier is near enough to zero for the method's error to change the type", "first_layer": {"material": "Si0.84375Ge0.0625Sn0.09375", "cell": "one special quasirandom structure of 32 atoms", "unstrained_a_by_Vegards_law_A": 5.549, "mean_strain_in_plane_percent": -2.11, "strain_along_growth_axis_percent": 1.54, "mean_tensile_stress_in_plane_GPa": -3.5, "mean_bond_lengths_A": {"Ge–Sn": 2.548, "Si–Ge": 2.391, "Si–Si": 2.347, "Si–Sn": 2.513}, "band_gap_eV": {"HSE06": 0.704, "HSE06 with spin–orbit coupling": 0.645}, "HSE06_valleys_above_conduction_edge_eV": {"Δ": [0.0, 0.0, 0.27], "X": [0.07, 0.06, 0.36], "L": [0.97, 0.92, 0.97, 0.97], "Γ": [2.03]}, "splitting_of_top_two_valence_bands_from_its_parents_under_this_strain_eV": 0.091, "small_cells_own_highest_level_above_the_valence_edge_eV": 0.128, "structure_before_relaxing": {"cell_A": [[7.682, 0.0, 0.0], [0.0, 7.682, 0.0], [0.0, 0.0, 11.323]], "symbols": ["Si", "Si", "Si", "Si", "Si", "Si", "Si", "Si", "Si", "Si", "Si", "Si", "Si", "Si", "Si", "Si", "Si", "Si", "Si", "Sn", "Si", "Ge", "Sn", "Si", "Si", "Si", "Si", "Sn", "Si", "Si", "Si", "Ge"], "positions_A": [[0.0, 0.0, 0.708], [1.92, 0.0, 2.123], [1.92, 1.92, 3.538], [0.0, 1.92, 4.954], [0.0, 0.0, 6.369], [1.92, 0.0, 7.784], [1.92, 1.92, 9.2], [0.0, 1.92, 10.615], [0.0, 3.841, 0.708], [1.92, 3.841, 2.123], [1.92, 5.762, 3.538], [0.0, 5.762, 4.954], [0.0, 3.841, 6.369], [1.92, 3.841, 7.784], [1.92, 5.762, 9.2], [0.0, 5.762, 10.615], [3.841, 0.0, 0.708], [5.762, 0.0, 2.123], [5.762, 1.92, 3.538], [3.841, 1.92, 4.954], [3.841, 0.0, 6.369], [5.762, 0.0, 7.784], [5.762, 1.92, 9.2], [3.841, 1.92, 10.615], [3.841, 3.841, 0.708], [5.762, 3.841, 2.123], [5.762, 5.762, 3.538], [3.841, 5.762, 4.954], [3.841, 3.841, 6.369], [5.762, 3.841, 7.784], [5.762, 5.762, 9.2], [3.841, 5.762, 10.615]]}, "structure_after_relaxing": {"cell_A": [[7.682, 0.0, 0.0], [0.0, 7.682, 0.0], [0.0, 0.0, 11.269]], "symbols": ["Si", "Si", "Si", "Si", "Si", "Si", "Si", "Si", "Si", "Si", "Si", "Si", "Si", "Si", "Si", "Si", "Si", "Si", "Si", "Sn", "Si", "Ge", "Sn", "Si", "Si", "Si", "Si", "Sn", "Si", "Si", "Si", "Ge"], "positions_A": [[0.018, -0.022, 0.68], [1.881, -0.017, 2.087], [1.809, 1.925, 3.421], [0.008, 1.925, 4.907], [0.047, -0.011, 6.273], [1.868, 0.002, 7.806], [1.894, 1.92, 9.195], [0.115, 1.92, 10.674], [0.02, 3.859, 0.682], [1.88, 3.857, 2.085], [1.803, 5.758, 3.416], [0.021, 5.76, 4.888], [0.025, 3.856, 6.293], [1.872, 3.839, 7.807], [1.872, 5.761, 9.166], [0.005, 5.757, 10.569], [3.822, -0.0, 0.747], [5.801, 0.003, 2.061], [5.878, 1.921, 3.426], [3.841, 1.928, 4.932], [3.793, -0.019, 6.507], [5.815, -0.107, 7.697], [5.775, 1.944, 9.209], [3.718, 1.921, 10.672], [3.819, 3.837, 0.751], [5.801, 3.838, 2.061], [5.875, 5.761, 3.421], [3.818, 5.757, 4.896], [3.823, 3.865, 6.532], [5.816, 3.95, 7.699], [5.813, 5.738, 9.175], [3.838, 5.757, 10.559]]}}, "second_layer": {"material": "Si", "cell": "four atoms", "unstrained_a_by_Vegards_law_A": 5.432, "mean_strain_in_plane_percent": 0.0, "strain_along_growth_axis_percent": 0.0, "mean_tensile_stress_in_plane_GPa": 0.0, "mean_bond_lengths_A": {"Si–Si": 2.352}, "band_gap_eV": {"HSE06": 1.138, "HSE06 with spin–orbit coupling": 1.123}, "HSE06_valleys_above_conduction_edge_eV": {"Δ": [-0.0, -0.0, 0.0], "X": [0.15, 0.15, 0.15], "L": [1.1, 1.1, 1.1, 1.1], "Γ": [2.18]}, "r2SCAN_splitting_of_top_two_valence_bands_eV": 0.0, "structure_before_relaxing": {"cell_A": [[3.841, 0.0, 0.0], [0.0, 3.841, 0.0], [0.0, 0.0, 5.432]], "symbols": ["Si", "Si", "Si", "Si"], "positions_A": [[0.0, 0.0, 0.679], [1.92, 0.0, 2.037], [1.92, 1.92, 3.395], [0.0, 1.92, 4.753]]}, "structure_after_relaxing": {"cell_A": [[3.841, 0.0, 0.0], [0.0, 3.841, 0.0], [0.0, 0.0, 5.432]], "symbols": ["Si", "Si", "Si", "Si"], "positions_A": [[0.0, 0.0, 0.679], [1.92, 0.0, 2.037], [1.92, 1.92, 3.395], [0.0, 1.92, 4.753]]}}, "superlattice_before_relaxing": {"cell_A": [[7.682, 0.0, 0.0], [0.0, 7.682, 0.0], [0.0, 0.0, 33.199]], "symbols": ["Si", "Si", "Si", "Si", "Si", "Si", "Si", "Si", "Si", "Si", "Si", "Si", "Si", "Si", "Si", "Si", "Si", "Si", "Si", "Sn", "Si", "Ge", "Sn", "Si", "Si", "Si", "Si", "Sn", "Si", "Si", "Si", "Ge", "Si", "Si", "Si", "Si", "Si", "Si", "Si", "Si", "Si", "Si", "Si", "Sn", "Si", "Si", "Si", "Sn", "Si", "Si", "Si", "Si", "Si", "Si", "Si", "Si", "Si", "Si", "Si", "Si", "Si", "Si", "Si", "Si", "Si", "Si", "Si", "Si", "Si", "Si", "Si", "Si", "Si", "Si", "Si", "Si", "Si", "Si", "Si", "Si", "Si", "Si", "Si", "Si", "Si", "Si", "Si", "Si", "Si", "Si", "Si", "Si", "Si", "Si", "Si", "Si"], "positions_A": [[0.018, 7.66, 0.68], [1.881, 7.665, 2.087], [1.809, 1.925, 3.421], [0.008, 1.925, 4.907], [0.047, 7.671, 6.273], [1.868, 0.002, 7.806], [1.894, 1.92, 9.195], [0.115, 1.92, 10.674], [0.02, 3.859, 0.682], [1.88, 3.857, 2.085], [1.803, 5.758, 3.416], [0.021, 5.76, 4.888], [0.025, 3.856, 6.293], [1.872, 3.839, 7.807], [1.872, 5.761, 9.166], [0.005, 5.757, 10.569], [3.822, 7.682, 0.747], [5.801, 0.003, 2.061], [5.878, 1.921, 3.426], [3.841, 1.928, 4.932], [3.793, 7.663, 6.507], [5.815, 7.575, 7.697], [5.775, 1.944, 9.209], [3.718, 1.921, 10.672], [3.819, 3.837, 0.751], [5.801, 3.838, 2.061], [5.875, 5.761, 3.421], [3.818, 5.757, 4.896], [3.823, 3.865, 6.532], [5.816, 3.95, 7.699], [5.813, 5.738, 9.175], [3.838, 5.757, 10.559], [0.018, 7.66, 11.949], [1.881, 7.665, 13.356], [1.809, 1.925, 14.69], [0.008, 1.925, 16.176], [0.02, 3.859, 11.951], [1.88, 3.857, 13.353], [1.803, 5.758, 14.684], [0.021, 5.76, 16.157], [3.822, 7.682, 12.015], [5.801, 0.003, 13.33], [5.878, 1.921, 14.695], [3.841, 1.928, 16.201], [3.819, 3.837, 12.019], [5.801, 3.838, 13.33], [5.875, 5.761, 14.69], [3.818, 5.757, 16.165], [0.0, 0.0, 17.582], [1.92, 0.0, 18.94], [1.92, 1.92, 20.298], [0.0, 1.92, 21.656], [0.0, 0.0, 23.014], [1.92, 0.0, 24.372], [1.92, 1.92, 25.73], [0.0, 1.92, 27.088], [0.0, 0.0, 28.446], [1.92, 0.0, 29.804], [1.92, 1.92, 31.162], [0.0, 1.92, 32.52], [0.0, 3.841, 17.582], [1.92, 3.841, 18.94], [1.92, 5.762, 20.298], [0.0, 5.762, 21.656], [0.0, 3.841, 23.014], [1.92, 3.841, 24.372], [1.92, 5.762, 25.73], [0.0, 5.762, 27.088], [0.0, 3.841, 28.446], [1.92, 3.841, 29.804], [1.92, 5.762, 31.162], [0.0, 5.762, 32.52], [3.841, 0.0, 17.582], [5.762, 0.0, 18.94], [5.762, 1.92, 20.298], [3.841, 1.92, 21.656], [3.841, 0.0, 23.014], [5.762, 0.0, 24.372], [5.762, 1.92, 25.73], [3.841, 1.92, 27.088], [3.841, 0.0, 28.446], [5.762, 0.0, 29.804], [5.762, 1.92, 31.162], [3.841, 1.92, 32.52], [3.841, 3.841, 17.582], [5.762, 3.841, 18.94], [5.762, 5.762, 20.298], [3.841, 5.762, 21.656], [3.841, 3.841, 23.014], [5.762, 3.841, 24.372], [5.762, 5.762, 25.73], [3.841, 5.762, 27.088], [3.841, 3.841, 28.446], [5.762, 3.841, 29.804], [5.762, 5.762, 31.162], [3.841, 5.762, 32.52]]}, "superlattice_after_relaxing": {"cell_A": [[7.682, 0.0, 0.0], [0.0, 7.682, 0.0], [0.0, 0.0, 33.199]], "symbols": ["Si", "Si", "Si", "Si", "Si", "Si", "Si", "Si", "Si", "Si", "Si", "Si", "Si", "Si", "Si", "Si", "Si", "Si", "Si", "Sn", "Si", "Ge", "Sn", "Si", "Si", "Si", "Si", "Sn", "Si", "Si", "Si", "Ge", "Si", "Si", "Si", "Si", "Si", "Si", "Si", "Si", "Si", "Si", "Si", "Sn", "Si", "Si", "Si", "Sn", "Si", "Si", "Si", "Si", "Si", "Si", "Si", "Si", "Si", "Si", "Si", "Si", "Si", "Si", "Si", "Si", "Si", "Si", "Si", "Si", "Si", "Si", "Si", "Si", "Si", "Si", "Si", "Si", "Si", "Si", "Si", "Si", "Si", "Si", "Si", "Si", "Si", "Si", "Si", "Si", "Si", "Si", "Si", "Si", "Si", "Si", "Si", "Si"], "positions_A": [[-0.004, 7.69, 0.649], [1.876, 7.698, 2.042], [1.81, 1.929, 3.406], [0.013, 1.927, 4.893], [0.056, 7.67, 6.249], [1.873, 0.002, 7.78], [1.896, 1.921, 9.166], [0.12, 1.921, 10.645], [-0.008, 3.835, 0.644], [1.875, 3.827, 2.029], [1.795, 5.756, 3.341], [0.042, 5.76, 4.861], [0.033, 3.859, 6.27], [1.876, 3.84, 7.782], [1.874, 5.761, 9.135], [0.008, 5.755, 10.533], [3.85, 7.687, 0.745], [5.812, 0.002, 2.068], [5.885, 1.922, 3.421], [3.843, 1.931, 4.914], [3.791, 7.657, 6.475], [5.815, 7.572, 7.664], [5.774, 1.944, 9.18], [3.713, 1.921, 10.646], [3.852, 3.838, 0.741], [5.812, 3.842, 2.068], [5.886, 5.763, 3.42], [3.8, 5.757, 4.851], [3.82, 3.873, 6.501], [5.816, 3.953, 7.666], [5.813, 5.737, 9.145], [3.837, 5.756, 10.527], [0.022, 7.654, 11.913], [1.879, 7.65, 13.331], [1.801, 1.916, 14.646], [-0.006, 1.918, 16.12], [0.028, 3.863, 11.921], [1.879, 3.87, 13.341], [1.807, 5.762, 14.704], [-0.021, 5.761, 16.134], [3.815, 7.678, 11.982], [5.799, 0.002, 13.28], [5.876, 1.919, 14.636], [3.841, 1.918, 16.137], [3.81, 3.841, 11.989], [5.799, 3.836, 13.28], [5.871, 5.76, 14.631], [3.859, 5.761, 16.16], [-0.01, 0.002, 17.511], [1.863, -0.0, 18.969], [1.88, 1.92, 20.329], [0.002, 1.92, 21.726], [0.0, -0.001, 23.069], [1.93, -0.001, 24.402], [1.925, 1.921, 25.757], [0.0, 1.921, 27.114], [0.002, -0.001, 28.475], [1.93, -0.0, 29.828], [1.936, 1.921, 31.185], [-0.007, 1.92, 32.497], [-0.009, 3.836, 17.509], [1.863, 3.84, 18.968], [1.881, 5.761, 20.328], [-0.0, 5.761, 21.722], [0.0, 3.841, 23.069], [1.93, 3.841, 24.402], [1.925, 5.761, 25.757], [0.001, 5.762, 27.113], [0.001, 3.842, 28.476], [1.93, 3.842, 29.829], [1.936, 5.763, 31.188], [-0.001, 5.764, 32.51], [3.845, 0.006, 17.755], [5.815, 0.005, 18.982], [5.799, 1.92, 20.342], [3.837, 1.92, 21.655], [3.839, -0.001, 23.021], [5.751, -0.0, 24.4], [5.756, 1.921, 25.757], [3.84, 1.921, 27.114], [3.84, -0.001, 28.463], [5.752, -0.002, 29.821], [5.746, 1.92, 31.171], [3.849, 1.921, 32.567], [3.844, 3.833, 17.753], [5.815, 3.834, 18.98], [5.798, 5.76, 20.332], [3.838, 5.761, 21.652], [3.839, 3.841, 23.021], [5.751, 3.841, 24.4], [5.756, 5.761, 25.757], [3.84, 5.761, 27.112], [3.84, 3.843, 28.464], [5.753, 3.844, 29.823], [5.748, 5.764, 31.182], [3.846, 5.763, 32.575]]}, "run_times": ["r²SCAN+rVV10 relaxation of a strained layer in VASP, 2 runs (4 to 32 atoms): 43 to 984 s each on 16 vCPUs (AMD EPYC).", "r²SCAN and HSE06 levels of a strained layer in VASP, 2 runs (4 to 32 atoms): 32 to 1,085 s each on 16 vCPUs (AMD EPYC, Intel Xeon).", "r²SCAN levels of a strained layer, without and with spin–orbit coupling, in VASP, 2 runs (4 to 32 atoms): 29 to 241 s each on 16 vCPUs (AMD EPYC, Intel Xeon).", "r²SCAN relaxation of the superlattice in VASP (96 atoms): 2,666 s on 60 vCPUs (AMD EPYC)."]}